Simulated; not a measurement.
{"formula": "K3NaAg2As2", "space_group": "Pm", "property": "effective masses", "method": {"name": "r²SCAN+rVV10 without spin–orbit coupling or phonons, as the bare bands' conductivity masses, averaged over each edge's carriers at 300 K", "program": "The DFT code and BoltzTraP2 26.3.1", "known_error": "In our tests against HSE06 with spin–orbit coupling, r²SCAN's mean masses were 8% off for the electrons of 12 semiconductors and 13% off for the holes of nine, which were mostly too light."}, "notes": ["A carrier's mass is the harmonic mean over directions.", "The distance to the next band is the least at one k-point, among the states within 0.1 eV of the edge.", "Coordinates of k are in the reciprocal axes of the conventional cell.", "The remaining notes are on the crystal's structure and ground state.", "The gap in r²SCAN+rVV10 is typically 20 to 30% too narrow, by our tests."], "values": {"electron_mass_mₑ": 0.34, "electron_masses_by_direction_mₑ": {"along b": 0.18, "at 5° from the normal to the ab plane": 0.55, "at 5° from a": 0.61}, "electron_density_of_states_mass_mₑ": 0.37, "effective_density_of_conduction_states_at_300_K_per_cm3": 5.6e+18, "conduction_bottom_at": "Γ", "distance_to_the_next_conduction_band_eV": 0.29, "hole_mass_mₑ": 2.0, "hole_masses_by_direction_mₑ": {"along c": 1.6, "along b": 1.8, "normal to the bc plane": 3.4}, "hole_density_of_states_mass_mₑ": 1.9, "effective_density_of_valence_states_at_300_K_per_cm3": 6.8e+19, "valence_top_at": "zone-boundary point k = (0.5, 0, −0.5)", "distance_to_the_next_valence_band_eV": 0.16}, "structure": {"cell": {"a": 6.102, "b": 5.834, "c": 6.33, "beta": 102.1}, "sites": [["K", "1a", 0, 0, 0], ["K", "1a", 0.3552, 0, 0.6667], ["K", "1b", 0.0794, 0.5, 0.371], ["Na", "1b", 0.7146, 0.5, 0.6973], ["Ag", "2c", 0.5435, 0.2495, 0.1943], ["As", "1a", 0.8046, 0, 0.4642], ["As", "1b", 0.2985, 0.5, 0.9134]], "relaxed_in": "r²SCAN+rVV10", "starting_structure": "a calculated one from the Open Quantum Materials Database"}, "ground_state": {"method": "r²SCAN+rVV10", "program": "dft", "energy_above_hull_meV_per_atom": 18, "magnetic_order": "none"}, "run_times": {"this_property": ["r²SCAN+rVV10 single point with band energies, 2 runs (8 atoms, 40 k-points): 16 s (bands at 21 k-points) and 28 s (bands at 75 k-points) on 4 vCPUs (Intel Xeon).", "r²SCAN+rVV10 single point with band energies, 4 runs (8 atoms, 40 k-points): from 15 s (bands at 256 k-points) to 30 s (bands at 299 k-points) on 16 vCPUs (Intel Xeon), summing to 91 s.", "BoltzTraP2, band interpolation and Boltzmann transport (8 atoms, 5 bands, 611 irreducible k-points): 31 s on 4 vCPUs (AMD EPYC).", "Together these used 29 vCPU-minutes."]}}